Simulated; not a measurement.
{"formula": "Sc5MgIn6", "space_group": "Immm", "property": "Bader charges", "method": {"name": "r²SCAN, with Bader's analysis of the density", "program": "our DFT code", "known_error": "In our tests on over 100 crystals, our DFT code's and VASP's mean charges of an element differed by 0.01 e in the median, and by about 0.3 e at most, in perchlorates, where our DFT code's match a calculation with all the electrons."}, "notes": ["Sites are numbered by element in the order of the structure's list, and are given only where an element's atoms differ by 0.05 e or more.", "A Bader charge is not an oxidation state: in a salt it's usually smaller, and in an alloy it also counts how the atoms share the space.", "Our own script averages the atoms' charges, and gives any maximum of the density on a bond between two like atoms of a non-metal or metalloid to those atoms.", "Electrons between the atoms, as in an electride, count as an atom's unless the density has a maximum there.", "The remaining notes are on the crystal's structure and ground state.", "r²SCAN can give a metal moments that are too large, or that the real one lacks, and can choose the wrong order."], "structure": {"cell": {"a": 4.506, "b": 8.7, "c": 13.588}, "sites": [["Sc", "2a", 0, 0, 0], ["Sc", "4i", 0, 0, 0.3375], ["Sc", "4j", 0.5, 0, 0.1651], ["Mg", "2d", 0.5, 0, 0.5], ["In", "4h", 0, 0.2504, 0.5], ["In", "8l", 0, 0.2497, 0.1685]], "relaxed_in": "r²SCAN", "starting_structure": "a calculated one from the Alexandria database"}, "values": {"mean_charges_e": {"Sc": 1.28, "Mg": 1.44, "In": -1.31}, "charges_of_unlike_sites_e": {"Sc1": 1.23, "Sc2": 1.32, "Sc3": 1.27, "In1": -1.39, "In2": -1.27}, "mean_basin_volumes_Å3": {"Sc": 13.8, "Mg": 7.6, "In": 31.7}}, "ground_state": {"method": "r²SCAN", "program": "our DFT code", "energy_above_hull_meV_per_atom": 23, "magnetic_order": "antiferromagnetic"}, "run_times": {"this_property": ["Our DFT code, r²SCAN single point with Bader charges (24 atoms, 288 k-points, spin-polarised): 3.6 min on 16 vCPUs (AMD EPYC)."]}}